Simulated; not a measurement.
{"formula": "BaPtCl6", "space_group": "R-3m", "property": "orbital make-up of the electronic states", "method": {"name": "r²SCAN+rVV10, with Löwdin's projections of the states", "program": "our DFT code", "known_error": "In our tests on 61 crystals, our DFT code and VASP agreed within 0.05 eV on a centre and 1 point on a share nine times in ten, but another choice of orbitals often changes a share by 10 to 60% of itself, and typically moves a centre by 0.1 eV, or by 0.3 for an early metal's d and 0.7 for a metal's p."}, "notes": ["Our DFT code projects the states on free atoms' orbitals, made orthogonal by Löwdin's method, and our own script averages over energy, so counts and shares are approximate.", "A shell's centre is the mean energy of the middle 80% of its filled states, over all its element's atoms, and its marks are the means around their 10% and 90% points. Its count includes its share of the bonds, so a formally empty shell has one too.", "Energies are from the valence-band top, and states are counted down to −12 eV, or −17 for Ba 5p and Cl 3p. A shell may have gaps between its marks, so its centre is a mean and needn't be a level. Weight in a distant band can pull a mark far out, and the centre too.", "The shares of the highest filled and the lowest empty state are means over any states that are degenerate with them. Those within 0.3 eV can differ, since a flatter band nearby can outweigh that state.", "The rest of the states lies in shells that aren't named, such as most elements' outer s, or in no orbital, as between the atoms. Most metals' empty p shells aren't projected on, so their neighbours' counts and shares take in part of that weight.", "The empty d shell of Ba is projected on for the shares, and not for the counts.", "The d shell of Ba is wide enough to take in part of the neighbours' states, so its weight in the filled states can be too high.", "These states are calculated without spin–orbit coupling, which would split Ba 5p and Pt 5d.", "The remaining notes are on the crystal's structure and ground state.", "In our tests on compounds of Rh, Ir, Pd, Pt or Au with oxygen or a halogen, the gap in r²SCAN+rVV10 was typically 30 to 50% narrower than HSE06's, which may itself be too wide."], "caution": "The crystal's structure or ground state is in some doubt; see the notes after the results.", "values": {"filled_shells": {"Ba 5p": {"electrons_per_atom": 6.0, "centre_eV": -11.49, "lower_mark_eV": -11.6, "upper_mark_eV": -11.4}, "Pt 5d": {"electrons_per_atom": 8.0, "centre_eV": -3.55, "lower_mark_eV": -5.3, "upper_mark_eV": -0.4}, "Cl 3p": {"electrons_per_atom": 5.4, "centre_eV": -2.01, "lower_mark_eV": -4.8, "upper_mark_eV": -0.5}}, "shares_within_0.3_eV_of_the_valence_band_top_percent": {"Cl 3p": 78, "Pt 5d": 21, "Ba 5d": 1, "the rest": 1}, "shares_within_0.3_eV_of_the_conduction_band_bottom_percent": {"Cl 3p": 48, "Pt 5d": 41, "Ba 5d": 3, "the rest": 8}, "shares_of_the_highest_filled_state_percent": {"Cl 3p": 72, "Pt 5d": 26, "Ba 5d": 2}, "shares_of_the_lowest_empty_state_percent": {"Cl 3p": 44, "Pt 5d": 42, "Ba 5d": 6, "the rest": 8}}, "structure": {"cell": {"a": 9.331, "c": 8.047}, "sites": [["Ba", "3a", 0, 0, 0], ["Pt", "3b", 0, 0, 0.5], ["Cl", "18h", 0.1157, 0.8843, 0.672]], "relaxed_in": "r²SCAN+rVV10", "starting_structure": "a calculated one, made by putting other elements into a structure from the Materials Project or the Crystallography Open Database and relaxing it with the learned potential PET-OMat"}, "ground_state": {"method": "r²SCAN+rVV10", "program": "our DFT code", "energy_above_hull_meV_per_atom": 38, "magnetic_order": "none"}, "notes_on_the_results": {"notes": ["The highest energy at which Ba 5p holds most of the states is −11.36 eV, and the next band begins 5.55 eV above that.", "The remaining notes are on the crystal's structure and ground state.", "The crystal's strongest bonds, judged by their lengths, formed chains before its relaxation, and now form a three-dimensional network.", "The crystal lies 38 meV per atom above another structure of this formula, one built by analogy with a form of SrPtCl₆, in space group C2/c."]}, "run_times": {"this_property": ["Our DFT code, r²SCAN+rVV10 single point with density of states, 2 runs (8 atoms, 5×5×5 k-mesh, 10×10×10 k-mesh for the density of states): 7 to 14 s each on 16 vCPUs.", "Of these, the runs added for the analysis of the shells (methods run: r²SCAN+rVV10) used 1.9 vCPU-minutes.", "Of these, the runs added for the analysis of the band edges (methods run: r²SCAN+rVV10) used 3.7 vCPU-minutes.", "A calculation may also rest on runs that weren't added for it."]}}